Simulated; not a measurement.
{"formula": "Ba2Au", "space_group": "C2/m", "property": "one free layer's structure and bands, and the energy to peel it off the crystal", "method": {"name": "r²SCAN+rVV10", "program": "dft", "known_error": "Layers with moments or a Hubbard U are all but untested against measurement, and in our tests of r²SCAN+rVV10 on others its exfoliation energies lay within the wide scatter of measurements for three crystals and 35% under the one measurement for a fourth, and of gapless layers only graphene has been compared, whose work function it put 0.3 eV too low."}, "notes": ["The layer's values leave out spin–orbit coupling.", "The free layer keeps the order of spins that it has within the crystal, and no other was tried.", "r²SCAN can give a metal moments that the real one lacks, so the layer's may be false, and so may the bands that it has with them.", "The layer was relaxed with about 14 Å of vacuum between its images, keeping its symmetry, and wasn't tested for distortions or unstable vibrations. Its cell is converged to about 0.3% by its stress, with any steps made between relaxations in fixed cells.", "The space group and the ground state are the bulk crystal's, as are the sizes of the errors in the later notes, though their warnings about the method hold for the layer too."], "caution": "Some of these results are doubtful; see the notes after them.", "structure": {"free_layer": {"layer_group_in_its_standard_setting": "c2/m11", "cell": {"a": 4.285, "b": 8.301, "gamma": 104.96}, "columns": ["element", "x", "y", "height_Å"], "atoms": [["Ba", 0.5225, 0.0449, -1.899], ["Ba", 0.2686, 0.5372, -1.754], ["Ba", 0.7314, 0.4628, 1.754], ["Ba", 0.4775, 0.9551, 1.899], ["Au", 0.8958, 0.7917, -0.266], ["Au", 0.1042, 0.2083, 0.266]], "relaxed_in": "r²SCAN+rVV10"}, "bulk_crystal": {"cell": {"a": 15.364, "b": 4.317, "c": 9.891, "beta": 127.99}, "sites": [["Ba", "4i", 0.0822, 0, 0.407], ["Ba", "4i", 0.3296, 0, 0.922], ["Au", "4i", 0.3801, 0, 0.2996]], "relaxed_in": "r²SCAN+rVV10", "starting_structure": "a calculated one from the Alexandria database"}}, "values": {"exfoliation_energy_meV_per_Å2": 43.2, "exfoliation_energy_meV_per_atom": 247, "layer_band_gap_eV": 0.0, "layer_states_at_fermi_level_per_eV_per_atom": 1.32, "layer_work_function_eV": 2.71, "layer_magnetic_order": "ferromagnetic", "layer_net_moment_μB_per_formula_unit": 0.53, "layer_thickness_between_outermost_nuclei_Å": 3.8, "layer_strain_when_freed_percent": {"least": -0.7, "greatest": 0.8}, "layer_spacing_in_the_crystal_Å": 7.53, "shortest_contact_between_layers_Å": 4.46}, "ground_state": {"method": "r²SCAN+rVV10", "program": "dft", "energy_above_hull_meV_per_atom": 5, "magnetic_order": "ferromagnetic", "kind_of_order_is_decided_in_this_method": false}, "notes_on_the_results": {"notes": ["Those differ slightly, which adds to the error of any difference between the runs, and can by itself fail a check.", "The shortest contact between the crystal's layers is Ba–Ba, which may be partly a chemical bond, unlike those in the van der Waals crystals of our tests.", "The remaining notes are on the crystal's structure and ground state.", "The magnetic order is undecided, since a rougher run with opposed spins, which are slight within the atomic spheres, ended near or below parallel spins and wasn't followed up. DFT often gives a metal weak moments that the real one lacks, so this one's may not be real."]}, "run_times": {"this_property": ["r²SCAN+rVV10 single point, 5 runs (6 atoms, 819 k-points, spin-polarised): 1.7 to 3.3 min each on 16 vCPUs, summing to 13 min.", "r²SCAN+rVV10 single point, 2 runs (6 atoms, 91 k-points, spin-polarised, cell with vacuum): 3.5 to 4.3 min each on 16 vCPUs (Intel Xeon).", "r²SCAN+rVV10 relaxation in a fixed cell, 6 runs (6 atoms, 91 k-points, spin-polarised, cell with vacuum): from 3.3 min (2 steps) to 13 min (4 steps) on 16 vCPUs, summing to 43 min.", "r²SCAN+rVV10 single point with band energies (6 atoms, 91 k-points, bands at 96 k-points, spin-polarised, cell with vacuum): 2.6 min on 16 vCPUs (AMD EPYC).", "Together these used 18 vCPU-hours."]}}